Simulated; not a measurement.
{"formula": "V3Co2Pt3", "space_group": "Pmmm", "property": "magnetic moments under pressure", "method": {"name": "r²SCAN, from cells of slightly less and more volume with the shape and atoms relaxed, at 0 K", "program": "dft", "known_error": "In our tests of r²SCAN on three strongly magnetic metals, the net moment's fall with pressure was within 12% of the measured one in two of them, but three times too small in YFe₂, and in 29 crystals whose d ln m/d ln V was 1 or more, another meta-GGA found no magnetic order in half, and typically differed by a factor of two in the rest."}, "notes": ["The values leave out spin–orbit coupling.", "The remaining notes are on the crystal's structure and ground state.", "r²SCAN puts the magnetic metals Cr, Fe and Co too low in energy beside many of their compounds, so one that has been made can seem unstable, most of all where that element is among its competing phases.", "r²SCAN can give a metal moments that are too large, or that the real one lacks, and can choose the wrong order."], "caution": "Some of these results are doubtful; see the notes after them.", "structure": {"cell": {"a": 3.764, "b": 3.772, "c": 7.486}, "sites": [["V", "1a", 0, 0, 0], ["V", "2s", 0.5, 0, 0.2438], ["Co", "2r", 0, 0.5, 0.2496], ["Pt", "1c", 0, 0, 0.5], ["Pt", "1f", 0.5, 0.5, 0], ["Pt", "1h", 0.5, 0.5, 0.5]], "relaxed_in": "r²SCAN", "starting_structure": "a calculated one from the Alexandria database"}, "values": {"log_moment_slope_with_log_volume": 5.63, "hydrostatic_bulk_modulus_GPa": 213}, "ground_state": {"method": "r²SCAN", "program": "dft", "energy_above_hull_meV_per_atom": 141, "magnetic_order": "antiferromagnetic"}, "notes_on_the_results": {"notes": ["With 2% less and more volume (steps of 0.02 in ln V), and the shape and atoms relaxed, in the same magnetic order, the pressure changes by +4.49 and −4.04 GPa, which is a bulk modulus of 213 GPa. Each 1% of volume changes a by 0.38%, b by 0.23% and c by 0.39%.", "The integral of the spin density's size, which is 0.60 μB per atom, changes by −11.84% when squeezed and by +10.69% when stretched, so d ln m/d ln V is 5.63.", "Its elastic constants didn't settle whether the structure is mechanically stable, and these results are for it with its symmetry kept."]}, "run_times": {"this_property": ["r²SCAN relaxation in a fixed cell, 7 runs (16 atoms, 420 k-points, spin-polarised): from 2.2 min (1 step) to 4.7 min (3 steps) on 16 vCPUs (Intel Xeon), summing to 22 min."]}}